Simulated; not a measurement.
{"material": "monolayer WSSe (Se side down) on In(101)", "family": "contacts to monolayer semiconductors", "design": {"channel": "Se-down-WSSe", "contact": "In", "face": null}, "system": "monolayer WSSe (Se side down) on In(101)", "channel": "WSSe (Se side down)", "contact": "In", "contact_structure": "body-centred tetragonal", "contact_face": "(101)", "method": "One unstrained sheet on a slab of the contact, relaxed in r²SCAN+rVV10 by our DFT code, with 0.1 eV of Gaussian smearing, from a structure that the learned potential PET-MAD had chosen and relaxed. The Fermi level and the electrostatic potential are from r²SCAN+rVV10 single points in our DFT code. The work of separation is from r²SCAN+rVV10 single points on the whole and its two parts, in our DFT code. The free sheet's HSE06 band edges, from our DFT code, with corrections for spin–orbit coupling and the k-mesh from r²SCAN+rVV10 in VASP 6.6.1 (our patched build), are placed by the electrostatic potential at the sheet's innermost atoms. The values are the cells' weighted mean. The sheet can shift the work function even of this contact's underside, so that is taken from a single point on each bare slab, with the contact's atoms left in place, in r²SCAN+rVV10 in our DFT code. The change in the vacuum level is counted from that bare underside too, so it includes any change that the sheet makes by moving the contact's top atoms.", "check_against_measurements": {"summary": "Against published spectra of 18 monolayers on clean conductors (such as those of Bruix et al.), hole barriers were 0.20 eV off (root mean square, and 0.64 at worst), and the change from one channel to another 0.13 eV off, while three monolayer transistors' electron barriers (Xing et al. and Liu et al.) were 0.16 to 0.63 eV under the calculated ones. The change from one contact to another is much less sure: in those spectra it was 0.23 eV off, no better than predicting no change (0.20), and in devices, mostly of thicker flakes that were calculated as one sheet, it was 0.34 eV off against 0.42, a gain that rests on one laboratory's series, with only 5 of 14 large calculated changes measured at half their size or more. One more measured contact gave no result, as its relaxation didn't settle. A later comparison, with one spectrum each of MoSSe, WSSe, PtTe₂, phosphorene, arsenene and PbI₂ (such as that of Sakano et al.), was worse: their hole barriers were 0.38 eV off (0.73 for phosphorene), and a change of channel 0.41 eV, against 0.73 for predicting none. Beyond those, only the dichalcogenides of Mo and W, PtSe₂, InSe and GaSe were compared. The other properties, the metallic compounds and most of the other contacts weren't.", "properties": {"electron barrier": {"bar": "missed, with an error of 0.23 eV in a change of contact in spectra, against 0.20 for predicting no change, though it met the bar in devices and, over all the spectra, for a change of channel", "least_change_taken_as_resolved": "0.45 eV"}, "hole barrier": {"bar": "missed, with an error of 0.23 eV in a change of contact in spectra, against 0.20 for predicting no change, though it met the bar in devices and, over all the spectra, for a change of channel", "least_change_taken_as_resolved": "0.45 eV"}}, "failed": {"a barrier's change between two contacts, against spectra": "an error in a change of 0.23 eV, against a bar of 0.40 and 0.20 for predicting no change, though it beat that against devices"}}, "limits": "This is an ideal, clean and static contact to an undoped sheet, unlike a metal that is evaporated straight onto one. The free sheet's edges are moved rigidly, which leaves out the contact's screening of the gap and the mixing of their states. Barriers read from transistors can be far lower. Only pure Fe, Co and Ni have spin, and no charge density wave is looked for, though a contact's free top layer can relax into one. A thin slab's work function and the change in its vacuum level swing with its thickness, and the sheet can settle differently on each slab. Here the two slabs' changes are 0.23 eV apart (5.9% of the work function).", "notes": ["its edges are moved with the potential at its middle, so once carriers enter a band that lies on one side, the barriers can be off by about 0.3 eV"], "definitions": "The electron barrier is the sheet's conduction edge less the Fermi level, and the hole barrier the Fermi level less its valence edge. The spacing is between the two facing planes of atoms. The work of separation parts the two without letting either relax.", "free_sheet": {"structure": "Janus 2H", "lattice_A": [3.233, 3.233], "ionisation_energy_eV": 5.216, "electron_affinity_eV": 3.286}, "values": {"electron_barrier_eV": 0.677, "hole_barrier_eV": 1.253, "work_function_of_slab_underside_eV": 3.932, "vacuum_level_change_on_adding_sheet_eV": 0.757, "rigid_work_of_separation_J_per_m2": 0.392, "spacing_between_outer_planes_A": 3.351}, "cells": [{"contact_thickness": "4 planes", "contact_strains": [0.0154, -0.0003], "area_A2": 144.83, "weight": 0.5, "values": {"electron_barrier_eV": 0.733, "hole_barrier_eV": 1.197, "work_function_of_slab_underside_eV": 3.873, "vacuum_level_change_on_adding_sheet_eV": 0.874, "rigid_work_of_separation_J_per_m2": 0.399, "spacing_between_outer_planes_A": 3.368}, "largest_force_eV_per_A": 0.033, "structure_from_learned_potential": {"cell_A": [[-1.616, 8.4, 0.0], [-16.165, -5.6, 0.0], [0.0, 0.0, 28.621]], "symbols": ["W", "S", "Se", "W", "S", "Se", "W", "S", "Se", "W", "S", "Se", "W", "S", "Se", "W", "S", "Se", "W", "S", "Se", "W", "S", "Se", "W", "S", "Se", "W", "S", "Se", "W", "S", "Se", "W", "S", "Se", "W", "S", "Se", "W", "S", "Se", "W", "S", "Se", "W", "S", "Se", "In", "In", "In", "In", "In", "In", "In", "In", "In", "In", "In", "In", "In", "In", "In", "In", "In", "In", "In", "In", "In", "In", "In", "In", "In", "In", "In", "In", "In", "In", "In", "In", "In", "In", "In", "In", "In", "In", "In", "In", "In", "In", "In", "In", "In", "In", "In", "In", "In", "In", "In", "In", "In", "In", "In", "In", "In", "In", "In", "In"], "positions_A": [[-30.621, -1.073, 20.086], [-30.622, 0.796, 21.616], [-30.62, 0.795, 18.389], [-32.238, 1.729, 20.083], [-32.236, 3.594, 21.615], [-32.235, 3.595, 18.389], [-27.39, -1.071, 20.086], [-27.389, 0.796, 21.617], [-27.389, 0.794, 18.39], [-29.004, 1.729, 20.085], [-29.004, 3.595, 21.617], [-29.001, 3.597, 18.39], [-30.619, 4.531, 20.085], [-30.622, 6.394, 21.619], [-30.62, 6.395, 18.39], [-24.156, -1.073, 20.085], [-24.155, 0.795, 21.614], [-24.154, 0.795, 18.39], [-25.774, 1.729, 20.084], [-25.772, 3.594, 21.618], [-25.768, 3.594, 18.39], [-27.387, 4.529, 20.085], [-27.388, 6.395, 21.617], [-27.387, 6.395, 18.388], [-22.537, 1.73, 20.085], [-22.538, 3.594, 21.619], [-22.536, 3.596, 18.392], [-24.155, 4.528, 20.087], [-24.157, 6.395, 21.618], [-24.153, 6.394, 18.391], [-19.305, 1.73, 20.086], [-19.304, 3.596, 21.619], [-19.304, 3.597, 18.39], [-20.922, 4.53, 20.089], [-20.923, 6.396, 21.621], [-20.923, 6.395, 18.393], [-22.539, 7.328, 20.088], [-22.539, 9.196, 21.618], [-22.535, 9.196, 18.391], [-16.073, 1.729, 20.085], [-16.073, 3.594, 21.618], [-16.07, 3.593, 18.389], [-17.688, 4.527, 20.085], [-17.688, 6.395, 21.615], [-17.689, 6.395, 18.389], [-19.308, 7.329, 20.087], [-19.305, 9.195, 21.618], [-19.305, 9.194, 18.392], [-12.978, -4.502, 14.996], [-15.692, -2.4, 15.029], [-11.388, 5.088, 14.986], [-12.481, -1.328, 15.012], [-15.112, 0.752, 15.025], [-6.524, -2.224, 15.051], [-9.205, -0.149, 14.984], [-11.898, 1.878, 14.998], [-3.298, -1.135, 14.996], [-5.94, 0.922, 15.003], [-8.699, 3.016, 14.994], [-0.061, 0.026, 14.991], [-2.739, 2.086, 14.994], [-5.486, 4.081, 14.988], [-2.228, 5.26, 14.981], [-12.809, 3.646, 12.291], [-13.887, -2.7, 12.291], [-9.576, 4.766, 12.291], [-10.654, -1.58, 12.291], [-13.348, 0.473, 12.291], [-6.343, 5.886, 12.291], [-7.421, -0.46, 12.291], [-10.115, 1.593, 12.291], [-3.11, 7.006, 12.291], [-4.188, 0.659, 12.291], [-6.882, 2.713, 12.291], [-16.042, 2.526, 12.291], [-0.955, 1.779, 12.291], [-3.649, 3.833, 12.291], [-16.581, -0.647, 12.291], [-11.07, 3.372, 9.688], [-12.148, -2.974, 9.688], [-7.837, 4.492, 9.688], [-8.915, -1.854, 9.688], [-11.609, 0.199, 9.688], [-4.604, 5.612, 9.688], [-5.682, -0.734, 9.688], [-8.376, 1.319, 9.688], [-1.371, 6.732, 9.688], [-2.449, 0.386, 9.688], [-5.143, 2.439, 9.688], [-14.303, 2.252, 9.688], [-15.381, -4.094, 9.688], [-1.91, 3.559, 9.688], [-14.842, -0.921, 9.688], [-9.331, 3.098, 7.0], [-10.408, -3.248, 7.0], [-6.098, 4.218, 7.0], [-7.176, -2.128, 7.0], [-9.87, -0.075, 7.0], [-2.865, 5.338, 7.0], [-3.942, -1.008, 7.0], [-6.637, 1.045, 7.0], [-15.797, 0.858, 7.0], [-0.71, 0.112, 7.0], [-3.404, 2.165, 7.0], [-12.564, 1.978, 7.0], [-13.642, -4.368, 7.0], [-16.336, -2.315, 7.0], [-13.103, -1.195, 7.0]]}, "structure_after_dft": {"cell_A": [[-1.616, 8.4, 0.0], [-16.165, -5.6, 0.0], [0.0, 0.0, 28.621]], "symbols": ["W", "S", "Se", "W", "S", "Se", "W", "S", "Se", "W", "S", "Se", "W", "S", "Se", "W", "S", "Se", "W", "S", "Se", "W", "S", "Se", "W", "S", "Se", "W", "S", "Se", "W", "S", "Se", "W", "S", "Se", "W", "S", "Se", "W", "S", "Se", "W", "S", "Se", "W", "S", "Se", "In", "In", "In", "In", "In", "In", "In", "In", "In", "In", "In", "In", "In", "In", "In", "In", "In", "In", "In", "In", "In", "In", "In", "In", "In", "In", "In", "In", "In", "In", "In", "In", "In", "In", "In", "In", "In", "In", "In", "In", "In", "In", "In", "In", "In", "In", "In", "In", "In", "In", "In", "In", "In", "In", "In", "In", "In", "In", "In", "In"], "positions_A": [[-30.618, -1.071, 20.047], [-30.618, 0.798, 21.576], [-30.619, 0.797, 18.346], [-32.234, 1.732, 20.047], [-32.232, 3.599, 21.575], [-32.231, 3.599, 18.346], [-27.387, -1.067, 20.047], [-27.386, 0.8, 21.576], [-27.386, 0.799, 18.343], [-29.002, 1.732, 20.046], [-28.999, 3.599, 21.575], [-28.999, 3.599, 18.341], [-30.614, 4.534, 20.046], [-30.618, 6.398, 21.577], [-30.618, 6.4, 18.339], [-24.153, -1.07, 20.047], [-24.152, 0.799, 21.576], [-24.151, 0.799, 18.351], [-25.77, 1.733, 20.046], [-25.768, 3.599, 21.576], [-25.766, 3.598, 18.34], [-27.383, 4.532, 20.044], [-27.386, 6.398, 21.576], [-27.387, 6.4, 18.343], [-22.532, 1.734, 20.047], [-22.533, 3.599, 21.577], [-22.533, 3.599, 18.342], [-24.15, 4.53, 20.047], [-24.153, 6.397, 21.577], [-24.154, 6.397, 18.344], [-19.301, 1.733, 20.044], [-19.301, 3.598, 21.575], [-19.302, 3.6, 18.339], [-20.917, 4.533, 20.047], [-20.92, 6.399, 21.577], [-20.922, 6.399, 18.341], [-22.537, 7.33, 20.047], [-22.533, 9.198, 21.576], [-22.535, 9.197, 18.345], [-16.068, 1.732, 20.045], [-16.07, 3.597, 21.575], [-16.069, 3.598, 18.339], [-17.686, 4.53, 20.044], [-17.687, 6.398, 21.574], [-17.688, 6.399, 18.348], [-19.306, 7.333, 20.046], [-19.302, 9.199, 21.575], [-19.301, 9.198, 18.34], [-13.054, -4.453, 14.956], [-15.771, -2.362, 14.984], [-11.455, 5.103, 14.961], [-12.53, -1.285, 14.976], [-15.174, 0.784, 14.983], [-6.587, -2.188, 14.995], [-9.261, -0.127, 14.979], [-11.966, 1.911, 14.979], [-3.349, -1.094, 14.981], [-6.008, 0.962, 14.977], [-8.759, 3.055, 14.974], [-0.121, 0.066, 14.98], [-2.829, 2.116, 14.965], [-5.537, 4.137, 14.96], [-2.276, 5.289, 14.968], [-12.809, 3.646, 12.305], [-13.887, -2.7, 12.305], [-9.576, 4.766, 12.305], [-10.654, -1.58, 12.305], [-13.348, 0.473, 12.305], [-6.343, 5.886, 12.305], [-7.421, -0.46, 12.305], [-10.115, 1.593, 12.305], [-3.11, 7.006, 12.305], [-4.188, 0.659, 12.305], [-6.882, 2.713, 12.305], [-16.042, 2.526, 12.305], [-0.955, 1.779, 12.305], [-3.649, 3.833, 12.305], [-16.581, -0.647, 12.305], [-11.07, 3.372, 9.745], [-12.148, -2.974, 9.745], [-7.837, 4.492, 9.745], [-8.915, -1.854, 9.745], [-11.609, 0.199, 9.745], [-4.604, 5.612, 9.745], [-5.682, -0.734, 9.745], [-8.376, 1.319, 9.745], [-1.371, 6.732, 9.745], [-2.449, 0.386, 9.745], [-5.143, 2.439, 9.745], [-14.303, 2.252, 9.745], [-15.381, -4.094, 9.745], [-1.91, 3.559, 9.745], [-14.842, -0.921, 9.745], [-9.331, 3.098, 7.102], [-10.408, -3.248, 7.102], [-6.098, 4.218, 7.102], [-7.176, -2.128, 7.102], [-9.87, -0.075, 7.102], [-2.865, 5.338, 7.102], [-3.942, -1.008, 7.102], [-6.637, 1.045, 7.102], [-15.797, 0.858, 7.102], [-0.71, 0.112, 7.102], [-3.404, 2.165, 7.102], [-12.564, 1.978, 7.102], [-13.642, -4.368, 7.102], [-16.336, -2.315, 7.102], [-13.103, -1.195, 7.102]]}}, {"contact_thickness": "5 planes", "contact_strains": [0.0154, -0.0003], "area_A2": 144.83, "weight": 0.5, "values": {"electron_barrier_eV": 0.621, "hole_barrier_eV": 1.309, "work_function_of_slab_underside_eV": 3.991, "vacuum_level_change_on_adding_sheet_eV": 0.64, "rigid_work_of_separation_J_per_m2": 0.385, "spacing_between_outer_planes_A": 3.333}, "largest_force_eV_per_A": 0.018, "structure_from_learned_potential": {"cell_A": [[-1.616, 8.4, 0.0], [-16.165, -5.6, 0.0], [0.0, 0.0, 31.318]], "symbols": ["W", "S", "Se", "W", "S", "Se", "W", "S", "Se", "W", "S", "Se", "W", "S", "Se", "W", "S", "Se", "W", "S", "Se", "W", "S", "Se", "W", "S", "Se", "W", "S", "Se", "W", "S", "Se", "W", "S", "Se", "W", "S", "Se", "W", "S", "Se", "W", "S", "Se", "W", "S", "Se", "In", "In", "In", "In", "In", "In", "In", "In", "In", "In", "In", "In", "In", "In", "In", "In", "In", "In", "In", "In", "In", "In", "In", "In", "In", "In", "In", "In", "In", "In", "In", "In", "In", "In", "In", "In", "In", "In", "In", "In", "In", "In", "In", "In", "In", "In", "In", "In", "In", "In", "In", "In", "In", "In", "In", "In", "In", "In", "In", "In", "In", "In", "In", "In", "In", "In", "In", "In", "In", "In", "In", "In", "In", "In", "In"], "positions_A": [[-30.622, -1.072, 22.783], [-30.623, 0.796, 24.313], [-30.621, 0.796, 21.087], [-32.238, 1.729, 22.78], [-32.237, 3.595, 24.312], [-32.236, 3.596, 21.086], [-27.391, -1.071, 22.784], [-27.39, 0.796, 24.315], [-27.39, 0.795, 21.087], [-29.006, 1.73, 22.782], [-29.005, 3.596, 24.314], [-29.002, 3.598, 21.087], [-30.62, 4.531, 22.782], [-30.623, 6.395, 24.316], [-30.621, 6.396, 21.087], [-24.157, -1.072, 22.782], [-24.156, 0.796, 24.312], [-24.155, 0.796, 21.087], [-25.775, 1.73, 22.782], [-25.773, 3.594, 24.315], [-25.77, 3.595, 21.088], [-27.388, 4.529, 22.782], [-27.389, 6.396, 24.314], [-27.388, 6.396, 21.085], [-22.538, 1.731, 22.782], [-22.54, 3.595, 24.316], [-22.537, 3.597, 21.088], [-24.156, 4.528, 22.785], [-24.158, 6.395, 24.316], [-24.154, 6.394, 21.088], [-19.306, 1.731, 22.783], [-19.305, 3.596, 24.316], [-19.306, 3.597, 21.088], [-20.923, 4.53, 22.786], [-20.924, 6.396, 24.318], [-20.924, 6.395, 21.09], [-22.54, 7.329, 22.785], [-22.54, 9.197, 24.315], [-22.536, 9.197, 21.088], [-16.074, 1.729, 22.782], [-16.074, 3.594, 24.315], [-16.072, 3.594, 21.086], [-17.69, 4.528, 22.782], [-17.69, 6.396, 24.313], [-17.69, 6.395, 21.086], [-19.309, 7.33, 22.784], [-19.306, 9.196, 24.315], [-19.306, 9.194, 21.089], [-12.976, -4.507, 17.686], [-15.692, -2.4, 17.719], [-11.389, 5.092, 17.677], [-12.48, -1.332, 17.703], [-15.11, 0.751, 17.716], [-6.525, -2.224, 17.742], [-9.202, -0.145, 17.677], [-11.895, 1.877, 17.69], [-3.296, -1.139, 17.688], [-5.934, 0.919, 17.695], [-8.701, 3.018, 17.686], [-0.061, 0.028, 17.683], [-2.738, 2.088, 17.686], [-5.49, 4.077, 17.678], [-2.228, 5.263, 17.673], [-12.809, 3.646, 14.973], [-13.887, -2.7, 14.973], [-9.576, 4.766, 14.973], [-10.654, -1.58, 14.973], [-13.348, 0.473, 14.973], [-6.343, 5.886, 14.973], [-7.421, -0.46, 14.973], [-10.115, 1.593, 14.973], [-3.11, 7.006, 14.973], [-4.188, 0.659, 14.973], [-6.882, 2.713, 14.973], [-16.042, 2.526, 14.973], [-0.955, 1.779, 14.973], [-3.649, 3.833, 14.973], [-16.581, -0.647, 14.973], [-11.07, 3.372, 12.332], [-12.148, -2.974, 12.332], [-7.837, 4.492, 12.332], [-8.915, -1.854, 12.332], [-11.609, 0.199, 12.332], [-4.604, 5.612, 12.332], [-5.682, -0.734, 12.332], [-8.376, 1.319, 12.332], [-1.371, 6.732, 12.332], [-2.449, 0.386, 12.332], [-5.143, 2.439, 12.332], [-14.303, 2.252, 12.332], [-15.381, -4.094, 12.332], [-1.91, 3.559, 12.332], [-14.842, -0.921, 12.332], [-9.331, 3.098, 9.701], [-10.408, -3.248, 9.701], [-6.098, 4.218, 9.701], [-7.176, -2.128, 9.701], [-9.87, -0.075, 9.701], [-2.865, 5.338, 9.701], [-3.942, -1.008, 9.701], [-6.637, 1.045, 9.701], [-15.797, 0.858, 9.701], [-0.71, 0.112, 9.701], [-3.404, 2.165, 9.701], [-12.564, 1.978, 9.701], [-13.642, -4.368, 9.701], [-16.336, -2.315, 9.701], [-13.103, -1.195, 9.701], [-7.592, 2.824, 7.0], [-10.286, 4.878, 7.0], [-4.359, 3.944, 7.0], [-7.053, 5.998, 7.0], [-8.13, -0.349, 7.0], [-1.126, 5.064, 7.0], [-3.82, 7.118, 7.0], [-4.897, 0.771, 7.0], [-14.058, 0.584, 7.0], [-16.752, 2.638, 7.0], [-1.664, 1.891, 7.0], [-10.825, 1.704, 7.0], [-13.519, 3.758, 7.0], [-14.596, -2.589, 7.0], [-11.363, -1.469, 7.0]]}, "structure_after_dft": {"cell_A": [[-1.616, 8.4, 0.0], [-16.165, -5.6, 0.0], [0.0, 0.0, 31.318]], "symbols": ["W", "S", "Se", "W", "S", "Se", "W", "S", "Se", "W", "S", "Se", "W", "S", "Se", "W", "S", "Se", "W", "S", "Se", "W", "S", "Se", "W", "S", "Se", "W", "S", "Se", "W", "S", "Se", "W", "S", "Se", "W", "S", "Se", "W", "S", "Se", "W", "S", "Se", "W", "S", "Se", "In", "In", "In", "In", "In", "In", "In", "In", "In", "In", "In", "In", "In", "In", "In", "In", "In", "In", "In", "In", "In", "In", "In", "In", "In", "In", "In", "In", "In", "In", "In", "In", "In", "In", "In", "In", "In", "In", "In", "In", "In", "In", "In", "In", "In", "In", "In", "In", "In", "In", "In", "In", "In", "In", "In", "In", "In", "In", "In", "In", "In", "In", "In", "In", "In", "In", "In", "In", "In", "In", "In", "In", "In", "In", "In"], "positions_A": [[-30.616, -1.069, 22.7], [-30.617, 0.799, 24.23], [-30.618, 0.798, 20.999], [-32.233, 1.732, 22.7], [-32.232, 3.6, 24.228], [-32.23, 3.599, 21.0], [-27.385, -1.066, 22.7], [-27.385, 0.801, 24.23], [-27.386, 0.8, 20.997], [-29.001, 1.733, 22.7], [-28.998, 3.6, 24.228], [-28.998, 3.6, 20.996], [-30.614, 4.535, 22.699], [-30.616, 6.399, 24.231], [-30.617, 6.401, 20.994], [-24.152, -1.068, 22.699], [-24.151, 0.8, 24.228], [-24.151, 0.8, 21.001], [-25.769, 1.734, 22.699], [-25.767, 3.6, 24.228], [-25.765, 3.599, 20.994], [-27.382, 4.534, 22.696], [-27.384, 6.399, 24.229], [-27.385, 6.401, 20.995], [-22.533, 1.734, 22.699], [-22.533, 3.6, 24.229], [-22.531, 3.6, 20.996], [-24.149, 4.532, 22.698], [-24.152, 6.398, 24.23], [-24.152, 6.398, 20.996], [-19.301, 1.734, 22.697], [-19.3, 3.6, 24.228], [-19.3, 3.601, 20.993], [-20.916, 4.535, 22.699], [-20.919, 6.4, 24.231], [-20.92, 6.401, 20.995], [-22.535, 7.331, 22.701], [-22.533, 9.2, 24.229], [-22.534, 9.198, 20.999], [-16.068, 1.734, 22.698], [-16.069, 3.599, 24.229], [-16.067, 3.598, 20.994], [-17.684, 4.532, 22.698], [-17.686, 6.399, 24.228], [-17.687, 6.4, 21.0], [-19.304, 7.334, 22.7], [-19.301, 9.2, 24.229], [-19.301, 9.199, 20.996], [-12.766, -4.457, 17.665], [-15.469, -2.397, 17.674], [-11.167, 5.072, 17.658], [-12.252, -1.276, 17.656], [-14.942, 0.776, 17.663], [-6.327, -2.205, 17.652], [-9.025, -0.156, 17.661], [-11.704, 1.902, 17.67], [-3.081, -1.092, 17.668], [-5.754, 0.954, 17.671], [-8.452, 3.009, 17.672], [0.157, 0.032, 17.672], [-2.542, 2.092, 17.659], [-5.249, 4.133, 17.662], [-2.014, 5.26, 17.651], [-12.809, 3.646, 14.967], [-13.887, -2.7, 14.967], [-9.576, 4.766, 14.967], [-10.654, -1.58, 14.967], [-13.348, 0.473, 14.967], [-6.343, 5.886, 14.967], [-7.421, -0.46, 14.967], [-10.115, 1.593, 14.967], [-3.11, 7.006, 14.967], [-4.188, 0.659, 14.967], [-6.882, 2.713, 14.967], [-16.042, 2.526, 14.967], [-0.955, 1.779, 14.967], [-3.649, 3.833, 14.967], [-16.581, -0.647, 14.967], [-11.07, 3.372, 12.387], [-12.148, -2.974, 12.387], [-7.837, 4.492, 12.387], [-8.915, -1.854, 12.387], [-11.609, 0.199, 12.387], [-4.604, 5.612, 12.387], [-5.682, -0.734, 12.387], [-8.376, 1.319, 12.387], [-1.371, 6.732, 12.387], [-2.449, 0.386, 12.387], [-5.143, 2.439, 12.387], [-14.303, 2.252, 12.387], [-15.381, -4.094, 12.387], [-1.91, 3.559, 12.387], [-14.842, -0.921, 12.387], [-9.331, 3.098, 9.813], [-10.408, -3.248, 9.813], [-6.098, 4.218, 9.813], [-7.176, -2.128, 9.813], [-9.87, -0.075, 9.813], [-2.865, 5.338, 9.813], [-3.942, -1.008, 9.813], [-6.637, 1.045, 9.813], [-15.797, 0.858, 9.813], [-0.71, 0.112, 9.813], [-3.404, 2.165, 9.813], [-12.564, 1.978, 9.813], [-13.642, -4.368, 9.813], [-16.336, -2.315, 9.813], [-13.103, -1.195, 9.813], [-7.592, 2.824, 7.156], [-10.286, 4.878, 7.156], [-4.359, 3.944, 7.156], [-7.053, 5.998, 7.156], [-8.13, -0.349, 7.156], [-1.126, 5.064, 7.156], [-3.82, 7.118, 7.156], [-4.897, 0.771, 7.156], [-14.058, 0.584, 7.156], [-16.752, 2.638, 7.156], [-1.664, 1.891, 7.156], [-10.825, 1.704, 7.156], [-13.519, 3.758, 7.156], [-14.596, -2.589, 7.156], [-11.363, -1.469, 7.156]]}}], "notes_on_the_results": {"notes": ["the sheet is polar, so its ionisation energy and affinity are those of the side that faces the contact; on the free sheet's far side the vacuum level differs from that side's by +0.71 eV, in r²SCAN+rVV10"]}, "run_times": ["starting structure from the learned potential PET-MAD, 2 runs (108 to 123 atoms): 38 to 53 s each on 16 vCPUs (AMD EPYC).", "r²SCAN+rVV10 relaxation in our DFT code, 2 runs (108 to 123 atoms): 278 to 1,013 s each on 60 vCPUs (AMD EPYC).", "r²SCAN+rVV10 single point in our DFT code, 2 runs (108 to 123 atoms): 198 to 202 s each on 60 vCPUs (AMD EPYC).", "r²SCAN+rVV10 single points on the whole and its two parts in our DFT code, 2 runs (108 to 123 atoms): 152 to 249 s each on 60 vCPUs (AMD EPYC).", "single point in r²SCAN+rVV10, in our DFT code, 2 runs (60 to 75 atoms): 71 s each on 16 vCPUs (AMD EPYC)."]}